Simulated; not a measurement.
{"formula": "Pt5InAs", "space_group": "P4/mmm", "property": "electric field gradients and quadrupole couplings", "method": {"name": "r²SCAN", "program": "dft", "known_error": "In our tests on 74 crystals, 83 quadrupole couplings of various elements lay typically 10% from the measured ones, and within 25% four times in five, though small ones can be far off."}, "notes": ["The gradients are for atoms at rest. Vzz is the tensor's principal value of largest size. A coupling is the size of eQVzz/h, for the isotope's tabulated quadrupole moment Q (Stone, IAEA, INDC(NDS)-0833, 2021). A site's number counts its element's sites in the structure's order.", "Spin–orbit coupling is left out, which can move the gradients at and beside Pt and In. In our tests it moved some heavy elements' by next to nothing, and Bi's in Bi₂Se₃ by over half."], "caution": "Some of these results are doubtful; see the notes after them.", "structure": {"cell": {"a": 4.021, "c": 7.105}, "sites": [["Pt", "1a", 0, 0, 0], ["Pt", "4i", 0, 0.5, 0.2857], ["In", "1c", 0.5, 0.5, 0], ["As", "1b", 0, 0, 0.5]], "relaxed_in": "r²SCAN", "starting_structure": "a calculated one from the Materials Project"}, "values": {"sites": {"Pt1": {"Vzz_1e21_V_per_m2": null}, "Pt2": {"Vzz_1e21_V_per_m2": null}, "In": {"Vzz_1e21_V_per_m2": 0.39, "asymmetry": 0.0, "isotope": "115In", "quadrupole_coupling_size_MHz": 7.19, "highest_NQR_line_MHz": 1.2}, "As": {"Vzz_1e21_V_per_m2": 2.53, "asymmetry": 0.0, "Vzz_axis": "along c", "isotope": "75As", "quadrupole_coupling_size_MHz": 19.0, "highest_NQR_line_MHz": 9.5}}}, "ground_state": {"method": "r²SCAN", "program": "dft", "energy_above_hull_meV_per_atom": 0, "magnetic_order": "none"}, "notes_on_the_results": {"notes": ["In 10²¹ V/m², Vzz comes out as −6.52 (asymmetry 0.00) at Pt1 and +8.39 (asymmetry 0.31) at Pt2. That isn't given as a value, since it's what is left of large parts that cancel, on which our codes have disagreed.", "By Löwdin's projections, As's p orbital along the axis of Vzz holds 1.16 electrons, and the two across it 1.19 each on average. These counts move charge from anions to cations, so they compare only between sites with like neighbours, and to about 0.03 electron. So small an imbalance says little about the gradient.", "At In, a coarser mesh of k-points may change the gradient by up to a quarter, or by 0.04 × 10²¹ V/m² where it is small."]}, "run_times": {"this_property": ["r²SCAN single point with electric field gradients (7 atoms, 3,200 k-points): 18 s on 16 vCPUs (Intel Xeon).", "r²SCAN single point with electric field gradients (7 atoms, 1,536 k-points): 12 s on 4 vCPUs (AMD EPYC).", "r²SCAN single point (7 atoms, 720 k-points): 9 s on 4 vCPUs (AMD EPYC).", "Together these used 6.2 vCPU-minutes."]}}